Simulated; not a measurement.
{"series": "Core levels after adsorption of HCOOH on wurtzite ZnO(10-10)", "what_changes": "how the surface is ended", "about": "These values are gathered from the members' own records, and the series may have further members that aren't given here. A pair of members is compared in the methods that have both. The methods disagree on it if two put it in opposite orders, each by more than any stated margin, and it's otherwise too close to tell if one is within that margin. Signs are counted likewise. A percentage is null where the mean size is within the margin. Agreement between methods doesn't show that they're right.", "quantities": [{"quantity": "O 1s binding energy from the clean face's vacuum level, in eV", "methods_and_checks": ["Plane-wave PAW DFT in VASP 6.6.1, as the difference of total energies with and without a core hole, corrected on a surface for the hole's periodic images. Each functional takes the same structure, which r²SCAN+rVV10 in our DFT code relaxed, mostly from a learned potential's proposal. Each element's binding energies are tied to one measured line, so the functionals' agreement on their size shows little, and it's their changes between members that test them. The runs have a frozen core, and on our test molecules r²SCAN's 2p shifts of Al, Si, P and S were on average 6 to 7% larger than all-electron PySCF's, by up to 0.6 eV, and some metals' were off by as large a share or more. A small shift whose initial- and final-state parts nearly cancel can be off by a larger one. A member with unlike atoms of an element gives the sort that its note names. Unless the quantity names an element, that atom can be of another element from one member to the next, as the one that binds comes first. Outside metals each face has its own zero, its vacuum level, so a change of binding energy between faces includes that of their potentials, and spectra wouldn't show it as it stands. Members can differ in their site and coverage, and their own records have the known errors."], "members": [{"member": "bare wurtzite ZnO(10-10)", "note": "1s of O in HCOOH, bonded to C, and to Zn of the surface", "r²SCAN": 536.1, "HSE06": 536.0, "PBEsol": 536.19}, {"member": "fluorinated wurtzite ZnO(10-10), with 11.9 F per nm²", "note": "1s of O in HCOOH, bonded to C, and to Zn of the surface; its sort is unchecked against measurements", "r²SCAN": 539.2, "HSE06": 539.26, "PBEsol": 539.09}], "agreement": {"margin": 0.1, "all methods": {"on_each_member's_sign": {"agree": 2, "disagree": 0}, "on_each_pair's_order": {"agree": 1, "disagree": 0}}, "HSE06 against r²SCAN": {"on_each_member's_sign": {"agree": 2, "disagree": 0}, "on_each_pair's_order": {"agree": 1, "disagree": 0}, "mean_difference": -0.02, "mean_absolute_difference_as_percent_of_the_mean_size": 0.0, "mean_absolute_difference_in_changes_between_members_as_percent_of_their_mean_size": 5.2}, "PBEsol against r²SCAN": {"on_each_member's_sign": {"agree": 2, "disagree": 0}, "on_each_pair's_order": {"agree": 1, "disagree": 0}, "mean_difference": -0.01, "mean_absolute_difference_as_percent_of_the_mean_size": 0.0, "mean_absolute_difference_in_changes_between_members_as_percent_of_their_mean_size": 6.5}}}, {"quantity": "shift from free HCOOH's O bonded to C, in eV", "methods_and_checks": ["Plane-wave PAW DFT in VASP 6.6.1, as the difference of total energies with and without a core hole, corrected on a surface for the hole's periodic images. Each functional takes the same structure, which r²SCAN+rVV10 in our DFT code relaxed, mostly from a learned potential's proposal. Each element's binding energies are tied to one measured line, so the functionals' agreement on their size shows little, and it's their changes between members that test them. The runs have a frozen core, and on our test molecules r²SCAN's 2p shifts of Al, Si, P and S were on average 6 to 7% larger than all-electron PySCF's, by up to 0.6 eV, and some metals' were off by as large a share or more. A small shift whose initial- and final-state parts nearly cancel can be off by a larger one. A member with unlike atoms of an element gives the sort that its note names. Unless the quantity names an element, that atom can be of another element from one member to the next, as the one that binds comes first. Outside metals each face has its own zero, its vacuum level, so a change of binding energy between faces includes that of their potentials, and spectra wouldn't show it as it stands. Members can differ in their site and coverage, and their own records have the known errors."], "members": [{"member": "bare wurtzite ZnO(10-10)", "note": "1s of O in HCOOH, bonded to C, and to Zn of the surface; counted from free HCOOH's O bonded to C", "r²SCAN": -2.78, "HSE06": -2.88, "PBEsol": -2.77}, {"member": "fluorinated wurtzite ZnO(10-10), with 11.9 F per nm²", "note": "1s of O in HCOOH, bonded to C, and to Zn of the surface; counted from free HCOOH's O bonded to C; its sort is unchecked against measurements", "r²SCAN": 0.32, "HSE06": 0.39, "PBEsol": 0.13}], "agreement": {"margin": 0.1, "all methods": {"on_each_member's_sign": {"agree": 2, "disagree": 0}, "on_each_pair's_order": {"agree": 1, "disagree": 0}}, "HSE06 against r²SCAN": {"on_each_member's_sign": {"agree": 2, "disagree": 0}, "on_each_pair's_order": {"agree": 1, "disagree": 0}, "mean_difference": -0.015, "mean_absolute_difference_as_percent_of_the_mean_size": 5.5, "mean_absolute_difference_in_changes_between_members_as_percent_of_their_mean_size": 5.5}, "PBEsol against r²SCAN": {"on_each_member's_sign": {"agree": 2, "disagree": 0}, "on_each_pair's_order": {"agree": 1, "disagree": 0}, "mean_difference": -0.09, "mean_absolute_difference_as_percent_of_the_mean_size": 6.5, "mean_absolute_difference_in_changes_between_members_as_percent_of_their_mean_size": 6.5}}}, {"quantity": "C 1s binding energy from the clean face's vacuum level, in eV", "methods_and_checks": ["Plane-wave PAW DFT in VASP 6.6.1, as the difference of total energies with and without a core hole, corrected on a surface for the hole's periodic images. Each functional takes the same structure, which r²SCAN+rVV10 in our DFT code relaxed, mostly from a learned potential's proposal. Each element's binding energies are tied to one measured line, so the functionals' agreement on their size shows little, and it's their changes between members that test them. The runs have a frozen core, and on our test molecules r²SCAN's 2p shifts of Al, Si, P and S were on average 6 to 7% larger than all-electron PySCF's, by up to 0.6 eV, and some metals' were off by as large a share or more. A small shift whose initial- and final-state parts nearly cancel can be off by a larger one. A member with unlike atoms of an element gives the sort that its note names. Unless the quantity names an element, that atom can be of another element from one member to the next, as the one that binds comes first. Outside metals each face has its own zero, its vacuum level, so a change of binding energy between faces includes that of their potentials, and spectra wouldn't show it as it stands. Members can differ in their site and coverage, and their own records have the known errors."], "members": [{"member": "bare wurtzite ZnO(10-10)", "note": "1s of C in HCOOH, bonded to H and 2 O, and to O of the surface", "r²SCAN": 293.92, "HSE06": 294.07, "PBEsol": 293.78}, {"member": "fluorinated wurtzite ZnO(10-10), with 11.9 F per nm²", "note": "1s of C in HCOOH, bonded to H and 2 O; its own record has a doubt; its sort is unchecked against measurements. Its energy was slow to settle, probably as electrons drifted into a level that the hole pulls down, so every functional's value may include some or all of that transfer.", "HSE06": 296.07, "PBEsol": 295.34}]}, {"quantity": "shift from free HCOOH's C bonded to H and 2 O, in eV", "methods_and_checks": ["Plane-wave PAW DFT in VASP 6.6.1, as the difference of total energies with and without a core hole, corrected on a surface for the hole's periodic images. Each functional takes the same structure, which r²SCAN+rVV10 in our DFT code relaxed, mostly from a learned potential's proposal. Each element's binding energies are tied to one measured line, so the functionals' agreement on their size shows little, and it's their changes between members that test them. The runs have a frozen core, and on our test molecules r²SCAN's 2p shifts of Al, Si, P and S were on average 6 to 7% larger than all-electron PySCF's, by up to 0.6 eV, and some metals' were off by as large a share or more. A small shift whose initial- and final-state parts nearly cancel can be off by a larger one. A member with unlike atoms of an element gives the sort that its note names. Unless the quantity names an element, that atom can be of another element from one member to the next, as the one that binds comes first. Outside metals each face has its own zero, its vacuum level, so a change of binding energy between faces includes that of their potentials, and spectra wouldn't show it as it stands. Members can differ in their site and coverage, and their own records have the known errors."], "members": [{"member": "bare wurtzite ZnO(10-10)", "note": "1s of C in HCOOH, bonded to H and 2 O, and to O of the surface; counted from free HCOOH's C bonded to H and 2 O", "r²SCAN": -1.8, "HSE06": -1.84, "PBEsol": -1.81}, {"member": "fluorinated wurtzite ZnO(10-10), with 11.9 F per nm²", "note": "1s of C in HCOOH, bonded to H and 2 O; counted from free HCOOH's C bonded to H and 2 O; its own record has a doubt; its sort is unchecked against measurements. Its energy was slow to settle, probably as electrons drifted into a level that the hole pulls down, so every functional's value may include some or all of that transfer.", "HSE06": 0.15, "PBEsol": -0.25}]}, {"quantity": "shift from free HCOOH's O bonded to H and C, in eV", "methods_and_checks": ["Plane-wave PAW DFT in VASP 6.6.1, as the difference of total energies with and without a core hole, corrected on a surface for the hole's periodic images. Each functional takes the same structure, which r²SCAN+rVV10 in our DFT code relaxed, mostly from a learned potential's proposal. Each element's binding energies are tied to one measured line, so the functionals' agreement on their size shows little, and it's their changes between members that test them. The runs have a frozen core, and on our test molecules r²SCAN's 2p shifts of Al, Si, P and S were on average 6 to 7% larger than all-electron PySCF's, by up to 0.6 eV, and some metals' were off by as large a share or more. A small shift whose initial- and final-state parts nearly cancel can be off by a larger one. A member with unlike atoms of an element gives the sort that its note names. Unless the quantity names an element, that atom can be of another element from one member to the next, as the one that binds comes first. Outside metals each face has its own zero, its vacuum level, so a change of binding energy between faces includes that of their potentials, and spectra wouldn't show it as it stands. Members can differ in their site and coverage, and their own records have the known errors."], "members": [{"member": "bare wurtzite ZnO(10-10)", "note": "1s of O in HCOOH, bonded to H and C; counted from free HCOOH's O bonded to H and C", "r²SCAN": -2.82, "HSE06": -2.8, "PBEsol": -2.85}, {"member": "fluorinated wurtzite ZnO(10-10), with 11.9 F per nm²", "note": "1s of O in HCOOH, bonded to H and C; counted from free HCOOH's O bonded to H and C; its sort is unchecked against measurements", "r²SCAN": -0.29, "HSE06": -0.19, "PBEsol": -0.48}], "agreement": {"margin": 0.1, "all methods": {"on_each_member's_sign": {"agree": 2, "disagree": 0}, "on_each_pair's_order": {"agree": 1, "disagree": 0}}, "HSE06 against r²SCAN": {"on_each_member's_sign": {"agree": 2, "disagree": 0}, "on_each_pair's_order": {"agree": 1, "disagree": 0}, "mean_difference": 0.06, "mean_absolute_difference_as_percent_of_the_mean_size": 3.9, "mean_absolute_difference_in_changes_between_members_as_percent_of_their_mean_size": 3.2}, "PBEsol against r²SCAN": {"on_each_member's_sign": {"agree": 2, "disagree": 0}, "on_each_pair's_order": {"agree": 1, "disagree": 0}, "mean_difference": -0.11, "mean_absolute_difference_as_percent_of_the_mean_size": 7.1, "mean_absolute_difference_in_changes_between_members_as_percent_of_their_mean_size": 6.3}}}, {"quantity": "shift from the substrate's own line, of a surface atom that the species has changed, in eV", "methods_and_checks": ["Plane-wave PAW DFT in VASP 6.6.1, as the difference of total energies with and without a core hole, corrected on a surface for the hole's periodic images. Each functional takes the same structure, which r²SCAN+rVV10 in our DFT code relaxed, mostly from a learned potential's proposal. Each element's binding energies are tied to one measured line, so the functionals' agreement on their size shows little, and it's their changes between members that test them. The runs have a frozen core, and on our test molecules r²SCAN's 2p shifts of Al, Si, P and S were on average 6 to 7% larger than all-electron PySCF's, by up to 0.6 eV, and some metals' were off by as large a share or more. A small shift whose initial- and final-state parts nearly cancel can be off by a larger one. A member with unlike atoms of an element gives the sort that its note names. Unless the quantity names an element, that atom can be of another element from one member to the next, as the one that binds comes first. Outside metals each face has its own zero, its vacuum level, so a change of binding energy between faces includes that of their potentials, and spectra wouldn't show it as it stands. Members can differ in their site and coverage, and their own records have the known errors."], "members": [{"member": "bare wurtzite ZnO(10-10)", "note": "2p3/2 of surface Zn bonded to 3 O, and to O of the species", "r²SCAN": 0.1, "HSE06": 0.08}, {"member": "fluorinated wurtzite ZnO(10-10), with 11.9 F per nm²", "note": "2p3/2 of surface Zn bonded to 3 F and O, and to O of the species; its sort is unchecked against measurements", "r²SCAN": 0.47, "HSE06": 0.47, "PBEsol": 0.37}]}]}